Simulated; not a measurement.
{"formula": "Rb2MoS4", "space_group": "Pnma", "property": "surface energy and band edges", "of": {"face": "(1 0 0)", "termination": "S, with Rb at 0.16 Å beneath it as cut"}, "method": {"name": "r²SCAN+rVV10 on a slab, with HSE06 for the band edges that are marked so", "program": "dft", "known_error": "In our tests on ten faces, ionisation energies were on average 0.4 eV off in HSE06 and 0.8 in r²SCAN, and up to 1.1 and 1.7 too low (MgO), and seven faces' affinities 0.3 and 0.4 eV off on average, and up to 0.9 and 1.2; the surface energy is untested."}, "notes": ["The cut breaks 16.3 Rb–S (3.26 to 3.52 Å) bonds per nm², for the two new faces together.", "The slab is bare and stoichiometric. A learned potential (PET-OMat) chose its cut and starting positions, from which r²SCAN+rVV10 relaxed it, with its middle held. A reconstruction may have been missed.", "The remaining notes are on the crystal's structure and ground state.", "The gap in r²SCAN+rVV10 is typically 20 to 30% too narrow, by our tests."], "values": {"surface_energy_J_per_m2": 0.28, "ionisation_energy_eV": 5.29, "electron_affinity_eV": 3.56, "ionisation_energy_hse06_eV": 5.61, "electron_affinity_hse06_eV": 3.32, "gap_at_face_eV": 1.73, "tensile_surface_stress_averaged_over_directions_N_per_m": 0.1, "outer_atoms_move_out_from_slab_middle_A": {"S": -0.08}}, "structure": {"cell": {"a": 9.619, "b": 6.964, "c": 12.34}, "sites": [["Rb", "4c", 0.0413, 0.25, 0.1654], ["Rb", "4c", 0.3404, 0.25, 0.8909], ["Mo", "4c", 0.2513, 0.25, 0.5733], ["S", "4c", 0.2128, 0.25, 0.3988], ["S", "4c", 0.4757, 0.25, 0.6084], ["S", "8d", 0.1544, 0.5032, 0.6446]], "relaxed_in": "r²SCAN+rVV10", "starting_structure": "a measured one from the Crystallography Open Database", "slab": {"atoms": 84, "thickness_A": 28.9, "surface_cell": {"a": 6.96, "b": 12.34, "gamma": 90.0}}}, "ground_state": {"method": "r²SCAN+rVV10", "program": "dft", "energy_above_hull_meV_per_atom": 0, "magnetic_order": "none"}, "notes_on_the_results": {"notes": ["Another cut of this face gives 0.34 J/m²."]}, "run_times": {"this_property": ["The learned potential PET-OMat, first guess at the structure, which DFT may not use (28 atoms): 12 s on 4 vCPUs (AMD EPYC).", "The learned potential PET-OMat, screening and relaxations of candidate slabs, 3 runs (at most 128 atoms): from 97 s (1 face) to 8.0 min (13 faces) on 16 vCPUs, summing to 11 min.", "r²SCAN+rVV10 relaxation in a fixed cell (28 atoms, 6 k-points, cell with vacuum, 6 steps): 2.5 min on 4 vCPUs (Intel Xeon Platinum 8259CL).", "r²SCAN+rVV10 relaxation in a fixed cell, 9 runs (6 k-points, cell with vacuum): from 29 s (56 atoms, 4 steps) to 2.1 min (84 atoms, 6 steps) on 16 vCPUs (AMD EPYC), summing to 8.8 min.", "r²SCAN+rVV10 single point, 4 runs (28 atoms): from 21 s (18 k-points) to 36 s (9 k-points, cell with vacuum) on 4 vCPUs, summing to 1.8 min.", "r²SCAN+rVV10 single point, 14 runs: from 10 s (28 atoms, 24 k-points) to 44 s (84 atoms, 6 k-points, cell with vacuum) on 16 vCPUs (AMD EPYC), summing to 5.8 min.", "r²SCAN+rVV10 single point with band energies, 5 runs (bands at 14 k-points, cell with vacuum): from 54 s (56 atoms, 9 k-points) to 2.2 min (84 atoms, 6 k-points) on 16 vCPUs, summing to 7.8 min.", "r²SCAN+rVV10 single point with band energies, 2 runs (28 atoms, bands at 1 k-point): 20 s (12 k-points) and 23 s (18 k-points) on 4 vCPUs (Intel Xeon).", "HSE06 single point with band energies (28 atoms, 12 k-points, bands at 1 k-point): 43 s on 32 vCPUs (Intel Xeon).", "HSE06 single point, 5 runs (cell with vacuum): from 35 s (28 atoms, 4 k-points) to 1.7 min (56 atoms, 2 k-points) on 16 vCPUs, summing to 6.5 min.", "Together these used 11 vCPU-hours.", "These runs were for 5 cuts of its faces together."]}}